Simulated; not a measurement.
{"formula": "MoCl2", "space_group": "Cmce", "property": "relaxed structure and formation energy", "method": {"name": "r²SCAN+U+rVV10 (U = 2.7 eV on Mo)", "program": "dft", "known_error": "On oxides and halides with a U in our tests, it missed measured formation enthalpies by 0.03 eV per atom and volumes by 2% on average. Its competing phases and elements may have used any of our builds. Put on one zero, their energies agreed within 0.13 meV per atom in nine of ten, but about one magnetic run in fifty ended in another state."}, "notes": ["A learned potential took the relaxation's first steps, and DFT finished it. No distortion of lower symmetry was looked for, except any that an order of spins or orbitals brings, so the crystal may be unstable against one.", "The hull is built from a list of measured and predicted phases of these elements, in the same method. Most of those were relaxed by a learned potential and then loosely by DFT, which in a few left the potential's cell as it was.", "The energies of the metals with a U, and of O₂, F₂ and Cl₂, each have a shift that is fitted to measured formation enthalpies.", "A label such as Mo1 counts that element's sites, in the structure's order.", "The formation energy is relative to Mo's fitted energy and Cl₂'s fitted energy.", "Our list of phases has no other structure of this formula, so none was compared.", "In our tests on five chlorides and bromides, the gap in r²SCAN with a U was up to 1.5 eV too narrow."], "caution": "Some of these results are doubtful; see the notes after them.", "values": {"formation_energy_eV_per_atom": -0.84, "energy_above_hull_meV_per_atom": 323, "band_gap_eV": 2.99, "gap_is_direct": true, "least_direct_gap_eV": 2.99, "density_g_per_cm3": 3.75, "volume_Å3_per_atom": 24.64, "magnetic_order": "none", "dimensions_of_bonding": 2, "is_polar": false, "nearest_neighbours_Å": {"Mo–Cl": 2.37}, "neighbours": {"Mo1, Mo2 and Mo3": "5 Cl at 2.37 to 2.50 Å and 4 Mo at 2.59 to 2.60 Å", "Cl1": "1 Mo at 2.37 Å", "Cl2": "2 Mo at 2.50 Å (133° apart)", "Cl3 and Cl4": "3 Mo at 2.49 to 2.50 Å"}, "lowest_mixture_of_other_formulas": [{"formula": "MoCl3", "space_group": "C2/m", "share_of_atoms": 0.889, "formation_energy_eV_per_atom": -1.308, "structure_is_from": "the Materials Project"}, {"formula": "Mo", "share_of_atoms": 0.111}], "energy_above_that_mixture_meV_per_atom": 323}, "measured": ["Measured at an unlisted temperature: a = 14.068 Å, b = 11.253 Å and c = 11.277 Å (Zeitschrift für Kristallographie 208, 368, 1993; COD 8104454). The relaxed volume is 0.6% smaller. In the measured cell, the relaxed fractional coordinates put every atom within 0.06 Å of its measured place.", "Measured: density 3.714 g/cm³.", "Measured: density 3.714 g/cm³ (given as specific gravity).", "Measured: density 3.714 g/cm³ (298 K).", "Measured: formation enthalpy -67.4 kcal/mol (298 K).", "Measured: formation enthalpy -285.8 kJ/mol, or -0.9874 eV/atom (298.15 K).", "Measured: formation enthalpy -288.4 kJ/mol (298 K).", "Measured: volume 24.79 Å³/atom (diffraction)."], "structure": {"cell": {"a": 13.864, "b": 11.302, "c": 11.32}, "sites": [["Mo", "8d", 0.1329, 0, 0], ["Mo", "8f", 0, 0.0661, 0.1478], ["Mo", "8f", 0, 0.148, 0.9341], ["Cl", "8d", 0.3035, 0, 0], ["Cl", "8f", 0, 0.1463, 0.3534], ["Cl", "16g", 0.1264, 0.0795, 0.794], ["Cl", "16g", 0.1269, 0.2063, 0.0792]], "relaxed_in": "r²SCAN+U+rVV10 (U = 2.7 eV on Mo)", "before_relaxation": {"source": "a measured one from the Crystallography Open Database", "space_group": "Cmce", "cell": {"a": 14.068, "b": 11.253, "c": 11.277}, "sites": [["Mo", "8d", 0.1313, 0, 0], ["Mo", "8f", 0, 0.0652, 0.1497], ["Mo", "8f", 0, 0.15, 0.9349], ["Cl", "8d", 0.3005, 0, 0], ["Cl", "8f", 0, 0.1428, 0.3568], ["Cl", "16g", 0.1237, 0.0808, 0.7962], ["Cl", "16g", 0.1239, 0.2042, 0.0804]]}}, "notes_on_the_results": {"notes": ["Through its 5 Cl, Mo1 shares edges with 4 Mo. Through their 5 Cl, Mo2 and Mo3 each share edges with 4 Mo, and a corner with 1 Mo (Mo–Cl–Mo 133°).", "The strongest bonds, judged by their lengths, form layers, and the shortest contact between those is Cl–Cl at 3.57 Å.", "The relaxed crystal is itself among the listed phases, one from the Materials Project, and the Materials Project or the COD lists a sample in its space group.", "The lowest calculated mixture of competing phases rests on the fitted energy of Mo, with which that metal's compounds are usually off by 0.1 eV for each of its atoms, and seldom by over 0.3. Alloys and other metal-rich compounds of Mo are left out in r²SCAN+U+rVV10, and one of them might lower the mixture.", "No moments survive from a start with parallel spins.", "Occupations of the d shells' natural orbitals, out of 1 for each spin, with U = 2.7 eV on Mo: Mo1, 0.69, 0.58 × 2, 0.38, 0.26 in both spins; Mo2, 0.69, 0.61, 0.60, 0.36, 0.26 in both spins; Mo3, 0.69, 0.61, 0.60, 0.36, 0.26 in both spins.", "The band gap is direct, at a point near k = (0, 0.33, 0.29). The conduction bands are as low at Γ, to within 0.01 eV. Here k is in the reciprocal axes of the conventional cell.", "A U works against bonds between atoms of Mo or W, and favours moments in their place. In our tests on real crystals that kept such bonds, the U raised the energies above the hull of four oxides of the type A₂Mo₃O₈ by 90 to 125 meV per atom, but those of two other oxides by under 40. There are such bonds in this crystal, whose energy above the hull may therefore be much too high, unless the competing phases have them too."]}, "run_times": {"relaxation_and_ground_state": ["The learned potential PET-MAD, first guess at the structure, which DFT may not use (36 atoms): 14 s on 4 vCPUs (AMD EPYC).", "r²SCAN+U+rVV10 single point (36 atoms, 16 k-points, spin-polarised): 3 s on one H100 GPU.", "r²SCAN+U+rVV10 relaxation (36 atoms, 16 k-points, 6 steps): 4 s on one H100 GPU.", "r²SCAN+U+rVV10 relaxation (36 atoms, 60 k-points, 2 steps): 56 s on 16 vCPUs (AMD EPYC).", "r²SCAN+U+rVV10 single point with band energies (36 atoms, 60 k-points, bands at 36 k-points): 1.7 min on 16 vCPUs (AMD EPYC).", "r²SCAN+U+rVV10 single point with band energies, 2 runs (36 atoms, 60 k-points): 59 s (bands at 22 k-points) and 71 s (bands at 26 k-points) on 4 vCPUs.", "Together these used 51 vCPU-minutes and 7 s of an H100."]}}